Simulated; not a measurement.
{"formula": "Na6VBr6Cl2", "space_group": "Fm-3m", "property": "band gap", "method": {"name": "HSE06, without phonons or spin–orbit coupling", "program": "dft", "known_error": "In our tests on 44 magnetic insulators of 3d metals, HSE06 missed the measured gap, mostly an edge of absorption, by 0.7 eV on average, and was usually too wide."}, "notes": ["Whether the gap is direct is judged in the zone of the magnetic cell, which is twice as large as the crystal's primitive cell and folds its bands.", "Excitations within a partly filled d shell can absorb light far below this gap.", "The remaining notes are on the crystal's structure and ground state.", "r²SCAN+U+rVV10 can choose the wrong magnetic order, or give one to a crystal that really has none."], "caution": "The crystal's structure or ground state is in some doubt; see the notes after the results.", "values": {"band_gap_eV": 4.27, "gap_type": "direct", "least_direct_gap_eV": 4.27, "sizes_of_the_largest_moments_within_atomic_spheres_μB": {"V": 2.62}}, "structure": {"cell": {"a": 11.509}, "sites": [["Na", "24d", 0, 0.25, 0.25], ["V", "4a", 0, 0, 0], ["Br", "24e", 0.233, 0, 0], ["Cl", "8c", 0.25, 0.25, 0.25]], "relaxed_in": "r²SCAN+U+rVV10 (U = 1 eV on V)", "starting_structure": "a calculated one, made by putting other elements into a structure from the Materials Project or the Crystallography Open Database and relaxing it with the learned potential PET-OMat"}, "ground_state": {"method": "r²SCAN+U+rVV10", "program": "dft", "energy_above_hull_meV_per_atom": 18, "band_gap_eV": 3.23, "magnetic_order": "antiferromagnetic", "kind_of_order_is_decided_in_this_method": false}, "notes_on_the_results": {"notes": ["The remaining notes are on the crystal's structure and ground state.", "The magnetic order is undecided, since the lowest states are too close to rank with confidence. The spins lie 8.1 Å or more apart and hardly couple, so they would be paramagnetic at all but the lowest temperatures.", "The gap depends on the order: in r²SCAN+U+rVV10 and on the same k-points, another state, with a net moment of 3.0 μB per formula unit, has a gap that is 0.08 eV narrower."]}, "run_times": {"this_property": ["HSE06 single point with band energies (30 atoms, 8 k-points, bands at 3 k-points, spin-polarised): 57 s on 16 vCPUs (Intel Xeon)."]}}